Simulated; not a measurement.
{"material": "amorphous SiO₂/largely crystalline HfO₂ with an oxide layer of 75% P and 25% Ge", "family": "dipole layers between amorphous silica and largely crystalline hafnia", "design": {"dopant": "P", "codopant": "Ge", "share": 25}, "added_cations_1e14_per_cm2": {"Ge": 1.81, "P": 5.44}, "method": "Learned potentials made this structure. NEP89 quenched the two films, and PET-MAD relaxed them, and then, with every mass set to 25 u, melted the middle of the stack at 5000 K, held it at 3200 K for 4.5 ps, cooled it to 1400 K in 9 ps and then to 100 K, and relaxed it. r²SCAN at 500 eV (PAW, Γ point, dipole correction) then relaxed it for up to 12 steps, towards 0.12 eV/Å. Atoms tagged 0 stayed where the potentials put them, and those tagged 2 moved as one body. The undoped stacks' and crystalline oxides' values were calculated beforehand in the DFT code, with the same PAW files. A threshold shift is the vacuum step of a blank, which is the same stack with a layer of HfO₂, less this stack's. In trials with P alone, no chain of bonds joined the silica to the hafnia in 3 of 16 cells. The shift of such a cell is that of two separate faces with the oxide between them, and not of a bonded gate stack.", "check_against_measurements": "This method missed its check: for six elements, differences between mean shifts were 0.32 V off, where 0.25 was allowed and predicting no change gives 0.44. That supports a large change's direction, and not its size. The other quantities are unchecked. No measured shift was compared for Ge. No measured shift was compared for P.", "limits": "There is no silicon channel, gate metal or fixed charge, and the layer was put at the interface by hand. The potentials have no explicit long-range electrostatics. PET-MAD's energies favour large dipoles more than r²SCAN's do, so it probably exaggerates differences between layers. The slab's free faces can set its gap. The melt's height is fixed by an assumed volume for each oxide, which the added thickness mostly repeats.", "note": "This is one small glass. Its step scatters from glass to glass by 0.6 to 1.2 V, depending on the layer, so only the mean of many is a prediction. A state's shares are as the DFT code divides it among the atoms, and another division would give other shares.", "zero_of_the_shifts": "The blank only adds HfO₂ to HfO₂, which should shift nothing, yet its vacuum step lies 0.26 ± 0.05 V from that of the stack with no layer, for an unknown cause. So the zero of these shifts is unsure by about that much, and those from the blank were mostly more negative than the measured ones. This layer's mean shift is negative from the blank and positive from the stack with no layer, so the calculation doesn't show which way it moves a threshold.", "threshold_shift_of_all_cells_V": {"mean": -0.185, "standard_error": 0.107, "cells": 119, "mean_from_the_stack_with_no_layer": 0.08}, "r2SCAN": {"vacuum_step_hafnia_less_silica_eV": -1.087, "slab_gap_eV": 4.253, "highest_filled_state_shares": {"O": 0.96, "Si": 0.0, "Hf": 0.04, "Ge": 0.0, "P": 0.0}, "lowest_empty_state_shares": {"O": 0.38, "Si": 0.0, "Hf": 0.61, "Ge": 0.0, "P": 0.01}, "threshold_shift_V": -0.341, "largest_force_left_eV_per_angstrom": 0.268, "dopants": {"Ge": {"effective_coordination_number": 3.97, "oxygen_bond_angstrom": 1.758, "share_of_its_oxygens_on_Si": 0.14, "share_of_its_oxygens_on_Hf": 0.57}, "P": {"effective_coordination_number": 3.94, "oxygen_bond_angstrom": 1.535, "share_of_its_oxygens_on_Si": 0.13, "share_of_its_oxygens_on_Hf": 0.78}}, "Si_O_Si_bridges": 44, "oxygens_on_one_Si": 8, "O_O_bonds": 0}, "structure_from_the_learned_potentials": {"cell_angstrom": [10.5, 10.5, 30.0], "elements": "O Si Si Si O O O Si O O O Si Si O Si O Si Si Si O Si O O Si O O O Si Si O O O O O Si O O Si O O Si O O O O Si O O Si O O O O Si O Si O O O Si Si O O Si O O O O O O O O O O O O O O O Hf O O O Hf O O O Hf O O Hf O Hf O O O O Hf O O O Hf O O Hf O O Hf Hf Hf O O O Hf O Hf O O O O O Hf Hf Hf Hf O O O Hf Hf O O Hf O O O Hf Hf Hf O Hf O O O O O O O O O O O O O Ge P P O P O P O P O Ge O P O O O O", "tags": "001111000001101110010001101001100011101001111100110101001111100011011110122121111112121212212111211222211221211221212212121221111222122211212221111111111111111111111111111", "positions_angstrom": [[3.377, 3.662, 5.867], [4.443, 4.417, 6.85], [7.202, 6.614, 9.02], [9.102, 9.141, 12.845], [8.188, 8.554, 14.044], [2.253, 7.513, 11.693], [4.053, 10.207, 8.315], [3.452, 9.07, 7.312], [10.32, 10.194, 5.68], [0.429, 7.787, 6.963], [9.6, 4.135, 7.178], [2.989, 1.432, 13.45], [4.846, 9.739, 9.746], [0.727, 4.237, 5.223], [7.201, 5.272, 11.829], [4.515, 1.93, 12.94], [0.708, 7.33, 11.276], [1.226, 7.245, 8.312], [0.24, 4.218, 8.297], [7.318, 6.657, 12.654], [5.361, 7.169, 6.795], [0.87, 9.965, 8.135], [9.397, 2.346, 5.189], [7.963, 9.38, 9.997], [0.679, 1.323, 9.987], [4.699, 8.564, 6.408], [6.682, 1.72, 11.728], [9.644, 3.925, 5.591], [10.428, 0.563, 8.81], [3.238, 0.032, 14.253], [9.067, 10.342, 9.327], [4.219, 6.012, 6.728], [7.773, 5.666, 7.822], [6.551, 6.678, 5.803], [1.401, 2.26, 11.078], [4.803, 3.141, 10.604], [10.026, 3.915, 9.688], [0.819, 9.331, 6.635], [8.616, 4.489, 11.835], [2.749, 7.837, 8.15], [1.814, 3.294, 6.069], [8.173, 7.818, 9.524], [2.201, 1.258, 12.05], [2.322, 2.554, 14.339], [7.615, 6.332, 15.348], [3.726, 7.041, 11.265], [6.019, 4.172, 6.458], [0.948, 5.666, 8.408], [5.164, 1.766, 11.333], [4.458, 0.464, 10.722], [9.992, 1.498, 7.557], [10.291, 8.213, 12.266], [1.41, 1.772, 5.659], [3.715, 4.095, 9.924], [2.364, 9.515, 6.184], [7.235, 5.285, 6.313], [4.437, 8.318, 10.51], [2.303, 3.391, 10.319], [0.612, 7.794, 9.725], [10.089, 4.362, 11.254], [7.217, 7.284, 14.143], [4.112, 3.984, 8.375], [5.928, 7.349, 8.323], [10.37, 1.303, 5.975], [6.806, 5.689, 10.296], [0.347, 3.122, 11.96], [1.483, 3.366, 7.667], [6.233, 4.299, 12.629], [6.456, 9.797, 9.553], [0.342, 5.768, 11.435], [3.726, 5.667, 10.383], [8.346, 4.826, 5.196], [10.367, 0.14, 18.858], [3.43, 5.43, 22.993], [10.428, 0.179, 22.99], [7.841, 9.536, 19.646], [6.928, 7.957, 22.803], [1.618, 1.706, 21.066], [5.229, 4.012, 17.695], [5.136, 5.38, 19.383], [5.065, 6.802, 20.827], [1.6, 9.599, 21.097], [0.446, 7.667, 19.085], [10.429, 3.956, 24.379], [10.462, 5.477, 20.215], [8.678, 2.662, 24.75], [8.741, 1.216, 21.198], [1.679, 1.292, 23.273], [5.015, 5.385, 14.977], [5.178, 7.914, 24.758], [3.43, 3.954, 24.376], [6.673, 4.267, 20.226], [5.181, 1.292, 23.273], [6.789, 6.053, 18.348], [2.741, 3.699, 16.891], [1.905, 0.942, 16.594], [3.428, 2.703, 22.789], [8.699, 10.24, 18.037], [5.33, 1.695, 21.084], [1.683, 5.102, 24.81], [3.429, 0.176, 22.987], [8.679, 6.548, 23.29], [1.678, 2.662, 24.744], [3.736, 1.739, 18.767], [2.268, 5.768, 16.495], [8.679, 10.359, 24.807], [10.43, 5.432, 22.997], [6.583, 8.323, 20.545], [10.428, 9.212, 24.385], [3.26, 8.62, 20.868], [5.608, 7.737, 14.426], [5.179, 2.661, 24.745], [10.422, 2.707, 22.792], [6.418, 2.607, 13.614], [5.18, 5.101, 24.808], [8.414, 5.455, 19.469], [10.42, 7.959, 22.804], [8.676, 7.916, 24.765], [1.985, 6.79, 20.911], [6.928, 2.705, 22.79], [4.614, 1.508, 16.173], [8.678, 1.295, 23.275], [7.166, 2.38, 20.676], [5.181, 6.544, 23.286], [6.93, 3.954, 24.378], [1.908, 5.722, 18.594], [5.033, 9.446, 21.077], [9.524, 6.098, 17.817], [6.634, 4.978, 16.408], [3.429, 9.21, 24.382], [6.931, 5.43, 22.995], [1.68, 10.357, 24.804], [0.183, 0.397, 20.728], [5.178, 10.357, 24.805], [1.676, 7.916, 24.757], [8.681, 5.103, 24.811], [1.068, 2.752, 15.892], [3.477, 2.402, 20.6], [6.929, 9.21, 24.384], [3.722, 4.229, 20.155], [1.679, 6.545, 23.287], [6.93, 0.177, 22.99], [3.427, 7.955, 22.802], [8.077, 6.801, 20.85], [0.902, 4.731, 15.648], [5.669, 8.577, 18.492], [10.127, 2.515, 17.528], [9.028, 3.389, 19.688], [8.827, 0.252, 16.03], [8.144, 9.506, 11.601], [8.123, 4.031, 17.548], [9.814, 10.392, 13.645], [3.174, 8.597, 18.856], [9.329, 8.492, 17.302], [4.094, 2.703, 17.376], [4.488, 6.634, 14.275], [8.853, 2.883, 18.219], [9.998, 2.073, 14.767], [9.091, 0.865, 14.667], [3.125, 6.913, 14.888], [4.316, 8.294, 17.877], [4.203, 6.768, 17.547], [1.1, 6.323, 19.737], [6.816, 3.385, 15.345], [3.355, 0.23, 16.008], [4.383, 6.543, 12.71], [10.285, 7.386, 17.633], [4.04, 9.173, 16.607], [7.762, 1.18, 14.012], [0.932, 7.321, 16.642], [7.846, 1.694, 18.485]]}, "structure_after_r2SCAN": {"cell_angstrom": [10.5, 10.5, 30.0], "elements": "O Si Si Si O O O Si O O O Si Si O Si O Si Si Si O Si O O Si O O O Si Si O O O O O Si O O Si O O Si O O O O Si O O Si O O O O Si O Si O O O Si Si O O Si O O O O O O O O O O O O O O O Hf O O O Hf O O O Hf O O Hf O Hf O O O O Hf O O O Hf O O Hf O O Hf Hf Hf O O O Hf O Hf O O O O O Hf Hf Hf Hf O O O Hf Hf O O Hf O O O Hf Hf Hf O Hf O O O O O O O O O O O O O Ge P P O P O P O P O Ge O P O O O O", "tags": "001111000001101110010001101001100011101001111100110101001111100011011110122121111112121212212111211222211221211221212212121221111222122211212221111111111111111111111111111", "positions_angstrom": [[3.377, 3.662, 5.867], [4.443, 4.417, 6.85], [7.218, 6.638, 8.996], [9.224, 9.273, 12.775], [8.294, 8.763, 13.991], [2.311, 7.557, 11.693], [4.053, 10.207, 8.315], [3.452, 9.07, 7.312], [10.32, 10.194, 5.68], [0.429, 7.787, 6.963], [9.6, 4.135, 7.178], [3.192, 1.625, 13.446], [4.873, 9.79, 9.731], [0.727, 4.237, 5.223], [7.287, 5.415, 11.79], [4.733, 1.979, 12.91], [0.77, 7.352, 11.274], [1.226, 7.245, 8.312], [0.24, 4.218, 8.297], [7.444, 6.869, 12.482], [5.361, 7.169, 6.795], [0.87, 9.965, 8.135], [9.397, 2.346, 5.189], [7.982, 9.402, 9.967], [0.71, 1.3, 10.011], [4.699, 8.564, 6.408], [6.819, 1.827, 11.615], [9.644, 3.925, 5.591], [10.428, 0.563, 8.81], [3.388, 0.253, 14.297], [9.061, 10.356, 9.27], [4.219, 6.012, 6.728], [7.773, 5.666, 7.822], [6.551, 6.678, 5.803], [1.442, 2.286, 11.074], [4.841, 3.234, 10.641], [10.028, 3.934, 9.692], [0.819, 9.331, 6.635], [8.676, 4.596, 11.84], [2.749, 7.837, 8.15], [1.814, 3.294, 6.069], [8.19, 7.838, 9.505], [2.318, 1.403, 12.1], [2.726, 2.86, 14.325], [7.824, 6.43, 15.09], [3.776, 7.091, 11.243], [6.019, 4.172, 6.458], [0.948, 5.666, 8.408], [5.283, 1.841, 11.294], [4.544, 0.552, 10.685], [9.992, 1.498, 7.557], [10.354, 8.253, 12.246], [1.41, 1.772, 5.659], [3.734, 4.136, 9.925], [2.364, 9.515, 6.184], [7.235, 5.285, 6.313], [4.468, 8.378, 10.497], [2.321, 3.42, 10.291], [0.632, 7.803, 9.725], [10.139, 4.398, 11.249], [7.366, 7.462, 13.989], [4.112, 3.984, 8.375], [5.928, 7.349, 8.323], [10.37, 1.303, 5.975], [6.826, 5.709, 10.262], [0.378, 3.147, 11.946], [1.483, 3.366, 7.667], [6.315, 4.496, 12.656], [6.479, 9.814, 9.525], [0.432, 5.784, 11.428], [3.738, 5.714, 10.367], [8.346, 4.826, 5.196], [10.837, 0.662, 18.871], [3.94, 6.066, 22.929], [10.938, 0.815, 22.926], [8.21, 10.149, 19.274], [7.438, 8.593, 22.739], [2.101, 2.287, 21.028], [5.636, 4.289, 17.719], [5.579, 5.885, 19.314], [5.505, 7.382, 20.699], [2.13, 10.166, 21.041], [0.933, 8.214, 18.975], [10.939, 4.592, 24.315], [10.769, 6.124, 20.177], [9.187, 3.298, 24.686], [9.231, 1.822, 21.121], [2.189, 1.928, 23.209], [5.119, 5.611, 15.013], [5.688, 8.55, 24.695], [3.94, 4.59, 24.312], [7.181, 4.846, 20.161], [5.69, 1.927, 23.209], [7.146, 6.372, 18.081], [3.144, 3.964, 16.892], [2.27, 1.232, 16.682], [3.937, 3.339, 22.726], [9.249, 10.922, 17.82], [5.836, 2.291, 21.038], [2.193, 5.738, 24.746], [3.939, 0.812, 22.923], [9.189, 7.184, 23.226], [2.188, 3.298, 24.68], [4.156, 2.099, 18.808], [2.622, 6.034, 16.498], [9.189, 10.995, 24.743], [10.94, 6.068, 22.934], [7.012, 8.958, 20.298], [10.938, 9.847, 24.322], [3.745, 9.143, 20.769], [5.776, 7.906, 14.29], [5.689, 3.297, 24.681], [10.931, 3.343, 22.728], [6.656, 2.782, 13.519], [5.689, 5.737, 24.745], [8.814, 6.034, 19.263], [10.93, 8.594, 22.74], [9.186, 8.552, 24.701], [2.398, 7.314, 20.836], [7.438, 3.341, 22.726], [4.956, 1.714, 16.191], [9.188, 1.931, 23.212], [7.642, 2.95, 20.582], [5.691, 7.179, 23.223], [7.44, 4.59, 24.314], [2.217, 6.106, 18.577], [5.472, 10.055, 20.895], [9.832, 6.838, 17.674], [6.899, 5.169, 16.282], [3.939, 9.846, 24.318], [7.441, 6.066, 22.931], [2.19, 10.993, 24.74], [0.687, 0.951, 20.701], [5.688, 10.993, 24.741], [2.186, 8.551, 24.693], [9.191, 5.739, 24.747], [1.495, 3.012, 15.894], [3.957, 2.941, 20.564], [7.439, 9.845, 24.321], [4.159, 4.752, 20.061], [2.189, 7.18, 23.223], [7.44, 0.813, 22.926], [3.937, 8.591, 22.738], [8.41, 7.447, 20.53], [1.201, 4.988, 15.76], [6.054, 8.894, 18.366], [10.317, 2.628, 17.316], [9.524, 3.966, 19.408], [8.885, 0.682, 15.749], [8.226, 9.594, 11.553], [8.651, 4.485, 17.189], [9.991, 10.534, 13.483], [3.573, 9.025, 18.757], [10.071, 9.241, 17.088], [4.516, 2.975, 17.364], [4.638, 6.822, 14.215], [9.189, 3.355, 18.028], [10.687, 2.072, 14.656], [9.484, 1.188, 14.44], [3.31, 7.201, 14.819], [4.68, 8.618, 17.791], [4.542, 7.083, 17.542], [1.48, 6.858, 19.683], [6.879, 3.482, 15.323], [3.668, 0.487, 16.022], [4.502, 6.63, 12.662], [10.795, 7.994, 17.51], [4.413, 9.417, 16.478], [8.427, 1.911, 13.633], [1.444, 7.707, 16.566], [8.116, 2.276, 18.425]]}, "run_times": ["melt and quench of 2 cells with the learned potential PET-MAD, 64 runs (171 atoms): 2,592 to 8,457 s each on 4 vCPUs (AMD EPYC, Intel Xeon).", "r²SCAN relaxation, 127 runs (171 atoms): 116 to 1,870 s each on 16 vCPUs (AMD EPYC, Intel Xeon).", "HSE06 single point, 4 runs (171 atoms): 499 to 594 s each on 16 vCPUs (AMD EPYC)."]}